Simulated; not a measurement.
{"formula": "La6P2Se3S", "space_group": "C2/m", "property": "vacancy", "of": {"defect": "La vacancy", "site": ["La", "4i", 0.4959, 0, 0.2573], "charge": 0}, "method": {"name": "r²SCAN+rVV10 supercell, relaxed in a fixed cell", "program": "dft", "known_error": "In 25 pure metals the vacancy's energy was 0.3 eV from the measured one on average and up to 1.1 eV off; no alloy or metallic compound was checked, and of magnetic compounds only two oxides, whose O vacancies were 0.3 and 0.9 eV too high."}, "notes": ["It is in a supercell of 48 atoms that repeats every 11.2 Å.", "Its cell was run without spin, so no moment was looked for.", "In the compound the chemical potential of La is at most its element's, and wherever it is lower, the vacancy costs less by as much.", "An element's sites are numbered in the order in which the structure lists them."], "values": {"formation_energy_with_its_atom_put_in_its_element_eV": 3.08, "the_same_with_no_atom_moved_eV": 3.2, "element_as": "double hcp La (space group P6_3/mmc)", "change_of_net_moment_muB": null}, "structure": {"cell": {"a": 18.652, "b": 4.253, "c": 8.564, "beta": 103.93}, "sites": [["La", "4i", 0.1639, 0, 0.5936], ["La", "4i", 0.1707, 0, 0.074], ["La", "4i", 0.4959, 0, 0.2573], ["P", "4i", 0.3341, 0, 0.1683], ["Se", "2a", 0, 0, 0], ["Se", "4i", 0.3336, 0, 0.6663], ["S", "2c", 0, 0, 0.5]], "relaxed_in": "r²SCAN+rVV10", "starting_structure": "a calculated one from the Alexandria database"}, "ground_state": {"method": "r²SCAN+rVV10", "program": "dft", "energy_above_hull_meV_per_atom": 2, "magnetic_order": "none"}, "notes_on_the_results": {"notes": ["Of the sites that DFT relaxed, the cheapest is La3.", "Relaxing moves the nearest atoms: 1 P by 0.09 Å outwards; 2 S by 0.09 Å outwards; 3 Se by 0.01 Å inwards on average.", "A learned potential (PET-OMat) gave DFT its first guesses, and found no other low minimum by pushing the atoms around this vacancy. Also relaxed: La1, 0.44 eV higher (its largest move is S's 0.09 Å); La2, 0.80 eV higher (its largest move is P's 0.11 Å). That comparison is only on the relaxation's coarser k-points."]}, "run_times": {"this_property": ["The learned potential PET-OMat, relaxations of a supercell with a vacancy (47 atoms, 3 defect positions): 24 s on 16 vCPUs (Intel Xeon).", "r²SCAN+rVV10 relaxation in a fixed cell, 4 runs (18 k-points): from 62 s (48 atoms, 4 steps) to 1.7 min (47 atoms, 5 steps) on 16 vCPUs (AMD EPYC), summing to 5.1 min.", "r²SCAN+rVV10 single point, 5 runs: from 36 s (47 atoms, 18 k-points) to 3.6 min (47 atoms, 120 k-points) on 16 vCPUs (AMD EPYC), summing to 6.8 min.", "r²SCAN+rVV10 single point (12 atoms, 72 k-points): 48 s on 4 vCPUs (Intel Xeon).", "Together these used 3.3 vCPU-hours.", "Its runs, timed or not, include those on the perfect crystal, but not any shared ones behind its element's energy."]}}